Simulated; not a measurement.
{"formula": "ZnFeGe2O6", "space_group": "C2/c", "property": "electric field gradients and quadrupole couplings", "method": {"name": "r²SCAN+U (U = 2.5 eV on Fe)", "program": "dft", "known_error": "In our tests on 74 crystals, none a known magnet or with a U, 83 quadrupole couplings lay typically 10% from the measured ones, but small ones can be far off, and in four salts with nearly degenerate d orbitals Fe's Mössbauer splittings were mostly 1.6 to 3 times too large."}, "notes": ["The gradients are for atoms at rest. Vzz is the tensor's principal value of largest size. A coupling is the size of eQVzz/h, for the isotope's tabulated quadrupole moment Q (Stone, IAEA, INDC(NDS)-0833, 2021). A site's number counts its element's sites in the structure's order.", "The gradients are those of the magnetic state, whose order, uneven filling of the orbitals or slight distortion can give a site a gradient or an asymmetry that the structure's symmetry forbids. Where it makes a site's atoms differ, the largest is given. An NQR line leaves out the hyperfine field of that order, which would split it.", "The remaining notes are on the crystal's structure and ground state.", "In our tests on oxides, the gap in r²SCAN with a U missed measured ones by 0.5 eV on average, and was about as often too wide as too narrow.", "r²SCAN+U can choose the wrong magnetic order, or give one to a crystal that really has none."], "caution": "The crystal's structure or ground state is in some doubt; see the notes after the results.", "structure": {"cell": {"a": 9.756, "b": 9.132, "c": 5.19, "beta": 101.58}, "sites": [["Zn", "4e", 0, 0.2321, 0.25], ["Fe", "4e", 0, 0.592, 0.25], ["Ge", "8f", 0.1986, 0.0927, 0.7786], ["O", "8f", 0.1143, 0.2405, 0.6119], ["O", "8f", 0.119, 0.4081, 0.1428], ["O", "8f", 0.1412, 0.067, 0.0838]], "relaxed_in": "r²SCAN+U (U = 2.5 eV on Fe)", "starting_structure": "a calculated one from the Materials Project"}, "values": {"sites": {"Zn": {"Vzz_1e21_V_per_m2": -7.65, "asymmetry": 0.16, "Vzz_axis": "towards a neighbouring O", "isotope": "67Zn", "quadrupole_coupling_size_MHz": 22.6, "highest_NQR_line_MHz": 6.73}, "Fe": {"Vzz_1e21_V_per_m2": 19.1, "asymmetry": 0.2}, "Ge": {"Vzz_1e21_V_per_m2": -9.63, "asymmetry": 0.38, "isotope": "73Ge", "quadrupole_coupling_size_MHz": 45.6, "highest_NQR_line_MHz": 7.52}, "O1": {"Vzz_1e21_V_per_m2": 10.6, "asymmetry": 0.65, "isotope": "17O", "quadrupole_coupling_size_MHz": 6.59, "highest_NQR_line_MHz": 1.85}, "O2": {"Vzz_1e21_V_per_m2": 9.35, "asymmetry": 0.25, "isotope": "17O", "quadrupole_coupling_size_MHz": 5.79, "highest_NQR_line_MHz": 1.71}, "O3": {"Vzz_1e21_V_per_m2": -11.1, "asymmetry": 0.8, "isotope": "17O", "quadrupole_coupling_size_MHz": 6.86, "highest_NQR_line_MHz": 1.88}}}, "ground_state": {"method": "r²SCAN+U", "program": "dft", "energy_above_hull_meV_per_atom": 26, "magnetic_order": "antiferromagnetic"}, "notes_on_the_results": {"notes": ["The remaining notes are on the crystal's structure and ground state.", "The electrons with a U may settle in several states, and this is the lowest that a search found in this cell."]}, "run_times": {"this_property": ["r²SCAN+U single point with electric field gradients (40 atoms, 96 k-points, spin-polarised): 51 s on 16 vCPUs (AMD EPYC)."]}}